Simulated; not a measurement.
{"formula": "CuMnTe4O10", "space_group": "P4_2/nbc", "property": "phonon spectrum", "method": {"name": "harmonic phonons by finite displacements in r²SCAN+U", "program": "The DFT code for the forces and phonopy 4.13 for the interpolation, with our own scripts for the force constants and sums", "known_error": "In our tests of r²SCAN on magnetic insulators, mostly with a U, the highest optical frequency at Γ, without any longitudinal shift, was typically 1% from the measured one and at worst 35% (17 crystals), and the entropy, which lacks the spins' part, up to 22% too low (4)."}, "notes": ["The force constants are from frozen waves at 6 distinct wavevectors, on a superlattice that is at least 17 Å across.", "The LO–TO splitting is from Born charges and ε∞ found by perturbation theory with PBEsol+U, on the crystal as relaxed in PBEsol+U, with a U of 7 eV on Cu and 3.9 eV on Mn, so the longitudinal modes and the highest frequency are less sure than the rest.", "The sums over the modes are given whether or not the crystal survives to each temperature, and leave out anharmonicity, thermal expansion and the spins' part.", "An instability between the calculated wavevectors could be missed, as could a weak one to a uniform strain.", "The Debye temperature is that of a Debye spectrum with the same mean frequency, and can lie far from the usual one, which rests on the sound waves.", "The dispersion's lines are in the reciprocal axes of the conventional cell, and run from Γ up to the wave that doubles the primitive cell. A point with * is interpolated, which is least sure for the lowest branches, and can make a real mode imaginary. At ζ = 0 the longitudinal modes have their shift for that direction. Only the lowest and the highest modes are listed, and … stands for the rest.", "The values leave out spin–orbit coupling.", "The remaining notes are on the crystal's structure and ground state.", "r²SCAN+U can choose the wrong magnetic order, or give one to a crystal that really has none."], "caution": "The crystal's structure or ground state is in some doubt; see the notes after the results.", "values": {"has_imaginary_modes": false, "highest_frequency_cm-1": 765, "optical_frequencies_at_gamma_cm-1": [36, 43, 43, 54, 57, 58, 58, 64, 64, 74, 76, 76, 76, 85, 85, 89, 89, 90, 95, 95, 95, 97, 97, 100, 100, 102, 105, 107, 113, 113, 118, 124, 128, 128, 131, 131, 136, 138, 138, 143, 145, 145, 146, 151, 151, 152, 157, 157, 158, 159, 159, 161, 167, 167, 174, 175, 175, 185, 185, 186, 186, 188, 188, 194, 194, 196, 196, 198, 200, 200, 203, 203, 205, 210, 215, 215, 219, 221, 221, 230, 238, 238, 239, 243, 245, 256, 256, 261, 263, 264, 270, 270, 270, 288, 288, 303, 305, 307, 314, 314, 325, 329, 329, 333, 333, 338, 338, 344, 349, 350, 350, 359, 361, 363, 371, 379, 381, 384, 386, 386, 395, 395, 399, 399, 406, 413, 416, 429, 433, 433, 438, 442, 442, 450, 451, 459, 459, 462, 465, 466, 476, 476, 482, 485, 486, 486, 487, 489, 489, 563, 575, 575, 584, 614, 618, 618, 620, 620, 637, 637, 648, 648, 654, 659, 662, 668, 671, 681, 685, 685, 688, 692, 692, 694, 711, 711, 711, 713, 717, 722, 725, 725, 730, 742, 744, 744, 750, 750, 765], "frequencies_at_zone_boundary_cm-1": {"Z": [30, 30, 32, 32, 42, 42, 57, 57, 69, 69, 71, 71, 72, 72, 75, 75, 80, 80, 90, 90, 90, 90, 91, 91, 100, 100, 104, 104, 106, 106, 112, 112, 114, 114, 120, 120, 125, 125, 133, 133, 135, 135, 137, 137, 148, 148, 154, 154, 161, 161, 162, 162, 164, 164, 165, 165, 172, 172, 175, 175, 175, 175, 182, 182, 192, 192, 195, 195, 195, 195, 204, 204, 205, 205, 209, 209, 217, 217, 224, 224, 226, 226, 234, 234, 235, 235, 238, 238, 246, 246, 261, 261, 263, 263, 276, 276, 300, 300, 305, 305, 318, 318, 325, 325, 336, 336, 345, 345, 349, 349, 360, 360, 363, 363, 367, 367, 382, 382, 383, 383, 386, 386, 390, 390, 391, 391, 399, 399, 414, 414, 430, 430, 440, 440, 449, 449, 451, 451, 455, 455, 461, 461, 477, 477, 479, 479, 485, 485, 487, 487, 489, 489, 586, 586, 599, 599, 600, 600, 626, 626, 637, 637, 648, 648, 656, 656, 664, 664, 671, 671, 687, 687, 690, 690, 691, 691, 691, 691, 712, 712, 715, 715, 722, 722, 742, 742, 746, 746, 750, 750, 756, 756], "M": [32, 32, 42, 42, 49, 49, 54, 54, 58, 58, 60, 60, 62, 62, 76, 76, 77, 77, 83, 83, 90, 90, 90, 90, 100, 100, 103, 103, 110, 110, 112, 112, 113, 113, 120, 120, 123, 123, 134, 134, 136, 136, 147, 147, 153, 153, 156, 156, 160, 160, 161, 161, 162, 162, 164, 164, 166, 166, 178, 178, 180, 180, 185, 185, 190, 190, 194, 194, 196, 196, 198, 198, 199, 199, 204, 204, 207, 207, 214, 214, 221, 221, 236, 236, 239, 239, 244, 244, 256, 256, 256, 256, 258, 258, 267, 267, 290, 290, 305, 305, 315, 315, 322, 322, 326, 326, 333, 333, 339, 339, 347, 347, 348, 348, 358, 358, 371, 371, 372, 372, 387, 387, 396, 396, 403, 403, 413, 413, 421, 421, 432, 432, 440, 440, 442, 442, 450, 450, 460, 460, 463, 463, 469, 469, 480, 480, 485, 485, 485, 485, 497, 497, 578, 578, 579, 579, 616, 616, 626, 626, 631, 631, 634, 634, 652, 652, 660, 660, 665, 665, 665, 665, 687, 687, 701, 701, 706, 706, 716, 716, 726, 726, 735, 735, 738, 738, 738, 738, 749, 749, 751, 751], "X": [38, 38, 43, 43, 47, 47, 49, 49, 56, 56, 66, 66, 69, 69, 70, 70, 79, 79, 86, 86, 88, 88, 96, 96, 96, 96, 99, 99, 106, 106, 114, 114, 117, 117, 118, 118, 126, 126, 131, 131, 142, 142, 145, 145, 148, 148, 149, 149, 154, 154, 163, 163, 166, 166, 169, 169, 174, 174, 180, 180, 181, 181, 187, 187, 188, 188, 192, 192, 198, 198, 199, 199, 202, 202, 204, 204, 207, 207, 218, 218, 226, 226, 229, 229, 243, 243, 245, 245, 253, 253, 254, 254, 267, 267, 272, 272, 291, 291, 295, 295, 312, 312, 318, 318, 334, 334, 335, 335, 341, 341, 344, 344, 357, 357, 360, 360, 373, 373, 377, 377, 380, 380, 392, 392, 395, 395, 406, 406, 425, 425, 426, 426, 441, 441, 444, 444, 453, 453, 454, 454, 464, 464, 474, 474, 480, 480, 483, 483, 489, 489, 490, 490, 572, 572, 582, 582, 617, 617, 623, 623, 624, 624, 640, 640, 654, 654, 663, 663, 675, 675, 677, 677, 690, 690, 695, 695, 708, 708, 708, 708, 725, 725, 730, 730, 732, 732, 739, 739, 745, 745, 759, 759], "R": [40, 40, 43, 43, 48, 48, 51, 51, 64, 64, 67, 67, 72, 72, 76, 76, 79, 79, 80, 80, 82, 82, 94, 94, 97, 97, 104, 104, 110, 110, 116, 116, 120, 120, 121, 121, 124, 124, 128, 128, 136, 136, 139, 139, 150, 150, 153, 153, 159, 159, 159, 159, 167, 167, 169, 169, 174, 174, 175, 175, 179, 179, 183, 183, 189, 189, 193, 193, 199, 199, 203, 203, 208, 208, 211, 211, 213, 213, 222, 222, 225, 225, 228, 228, 230, 230, 246, 246, 250, 250, 250, 250, 261, 261, 282, 282, 296, 296, 312, 312, 316, 316, 323, 323, 333, 333, 336, 336, 348, 348, 356, 356, 358, 358, 363, 363, 384, 384, 385, 385, 392, 392, 395, 395, 398, 398, 404, 404, 416, 416, 421, 421, 433, 433, 441, 441, 447, 447, 452, 452, 469, 469, 470, 470, 480, 480, 485, 485, 487, 487, 490, 490, 589, 589, 601, 601, 602, 602, 605, 605, 630, 630, 638, 638, 653, 653, 666, 666, 670, 670, 684, 684, 685, 685, 693, 693, 698, 698, 714, 714, 721, 721, 734, 734, 738, 738, 739, 739, 749, 749, 753, 753], "A": [42, 42, 48, 48, 54, 54, 57, 57, 57, 57, 61, 61, 69, 69, 73, 73, 73, 73, 74, 74, 84, 84, 101, 101, 107, 107, 107, 107, 110, 110, 111, 111, 121, 121, 121, 121, 122, 122, 128, 128, 128, 128, 136, 136, 150, 150, 158, 158, 163, 163, 163, 163, 167, 167, 168, 168, 177, 177, 177, 177, 177, 177, 181, 181, 190, 190, 197, 197, 197, 197, 198, 198, 203, 203, 210, 210, 211, 211, 211, 211, 230, 230, 235, 235, 235, 235, 238, 238, 243, 243, 254, 254, 269, 269, 269, 269, 298, 298, 316, 316, 320, 320, 320, 320, 325, 325, 331, 331, 348, 348, 357, 357, 357, 357, 375, 375, 376, 376, 376, 376, 392, 392, 408, 408, 408, 408, 408, 408, 410, 410, 413, 413, 434, 434, 434, 434, 450, 450, 457, 457, 466, 466, 466, 466, 483, 483, 483, 483, 492, 492, 492, 492, 592, 592, 599, 599, 609, 609, 609, 609, 630, 630, 634, 634, 655, 655, 655, 655, 662, 662, 669, 669, 694, 694, 694, 694, 705, 705, 709, 709, 735, 735, 735, 735, 736, 736, 743, 743, 743, 743, 752, 752]}, "dispersion_cm-1": {"(ζ, 0, 0)": {"ζ = 0": [0, 0, 0, 36, 43, 43, 54, 57, 58, 58, 64, 64, 74, 75, 75, 76, 85, 87, 89, 89, 90, 95, "…", 742, 744, 751, 751, 752, 765], "ζ = 1/4*": [20, 23, 32, 39, 44, 45, 51, 53, 57, 62, 63, 69, 71, 71, 74, "…", 744, 746, 749, 754, 763], "ζ = 1/2": [38, 38, 43, 43, 47, 47, 49, 49, 56, 56, 66, 66, 69, 69, 70, 70, 79, 79, 86, 86, 88, 88, 96, 96, 96, 96, 99, 99, 106, 106, "…", 730, 730, 732, 732, 739, 739, 745, 745, 759, 759]}, "(ζ, ζ, 0)": {"ζ = 0": [0, 0, 0, 36, 43, 43, 54, 57, 58, 58, 64, 64, 74, 75, 75, 76, 85, 87, 89, 89, 90, 95, "…", 742, 744, 751, 751, 752, 765], "ζ = 1/4*": [18, 31, 43, 43, 47, 48, 48, 52, 58, 59, 59, 67, 67, 69, 73, "…", 741, 747, 748, 752, 761], "ζ = 1/2": [32, 32, 42, 42, 49, 49, 54, 54, 58, 58, 60, 60, 62, 62, 76, 76, 77, 77, 83, 83, 90, 90, 90, 90, 100, 100, 103, 103, 110, 110, 112, 112, "…", 735, 735, 738, 738, 738, 738, 749, 749, 751, 751]}, "(0, 0, ζ)": {"ζ = 0": [0, 0, 0, 36, 43, 43, 54, 57, 58, 58, 64, 64, 74, 75, 75, 76, 85, 85, 89, 89, 90, 95, 95, 95, "…", 742, 744, 744, 747, 751, 751, 765], "ζ = 1/4*": [16, 16, 37, 40, 41, 41, 50, 59, 59, 61, 65, 65, 75, 75, 77, 79, 84, 84, 89, 90, 90, 91, 91, "…", 745, 745, 748, 751, 751, 762], "ζ = 1/2": [30, 30, 32, 32, 42, 42, 57, 57, 69, 69, 71, 71, 72, 72, 75, 75, 80, 80, 90, 90, 90, 90, 91, 91, 100, 100, 104, 104, 106, 106, "…", 722, 722, 742, 742, 746, 746, 750, 750, 756, 756]}}, "density_of_states": {"bin_width_cm-1": 40, "percent_of_modes": [1, 8, 9, 8, 10, 8, 5, 3, 6, 6, 5, 6, 4, 0, 2, 4, 4, 5, 6, 0]}, "mean_frequency_cm-1": 333, "mean_frequency_by_element_cm-1": {"Cu": 189, "Mn": 180, "Te": 181, "O": 424}, "debye_temperature_of_the_mean_frequency_K": 639, "widest_gap_cm-1": 66, "branch_groups": [{"branches": 152, "range_cm-1": [0, 497], "kinetic_energy_percent": {"O": 54, "Te": 30}}, {"branches": 40, "range_cm-1": [563, 765], "kinetic_energy_percent": {"O": 93}}], "zero_point_energy_meV_per_atom": 62.0, "vibrational_free_energy_meV_per_atom": {"50 K": 62, "100 K": 59, "200 K": 47, "298 K": 28, "600 K": -69, "1000 K": -254}, "vibrational_entropy_J_per_K_mol_atoms": {"50 K": 2.3, "100 K": 6.9, "200 K": 15.7, "298 K": 22.8, "600 K": 37.9, "1000 K": 50.1}, "isochoric_heat_capacity_J_per_K_mol_atoms": {"50 K": 4.2, "100 K": 9.4, "200 K": 16.0, "298 K": 19.5, "600 K": 23.2, "1000 K": 24.3}, "isochoric_specific_heat_at_298_K_J_per_g_K": 0.396, "mean_on_site_force_constant_N_per_m": {"Cu": 178, "Mn": 121, "Te": 424, "O": 208}, "rms_displacement_along_one_axis_at_298_K_Å": {"Cu": 0.1, "Mn": 0.096, "Te": 0.089, "O": 0.111}, "rms_displacement_along_one_axis_at_0_K_Å": {"Cu": 0.045, "Mn": 0.046, "Te": 0.035, "O": 0.061}, "rms_displacement_by_axis_at_298_K_Å": {"Cu": {"c": 0.071, "perpendicular to c": 0.112}, "Mn": {"c": 0.078, "perpendicular to c": 0.104}, "Te": {"c": 0.079, "perpendicular to c": 0.094}, "O": {"c": 0.086, "perpendicular to c": 0.122}}}, "structure": {"origin_choice": 2, "cell": {"a": 8.799, "c": 12.725}, "sites": [["Cu", "4c", 0.25, 0.25, 0.25], ["Mn", "4a", 0.25, 0.25, 0], ["Te", "16k", 0.0378, 0.5703, 0.1174], ["O", "8j", 0.5477, 0.5477, 0.25], ["O", "16k", 0.0215, 0.1214, 0.9515], ["O", "16k", 0.1152, 0.1705, 0.3619]], "relaxed_in": "r²SCAN+U (U = 1.7 eV on Mn)", "starting_structure": "a calculated one from the Materials Project"}, "ground_state": {"method": "r²SCAN+U", "program": "dft", "energy_above_hull_meV_per_atom": 0, "magnetic_order": "antiferromagnetic", "kind_of_order_is_decided_in_this_method": false}, "notes_on_the_results": {"notes": ["The optical frequencies at Γ are without the shift of the longitudinal modes, which takes none above the highest.", "The zone's boundary is listed only where a wave doubles the cell. The softest mode there has 66% of its kinetic energy on Te and 22% on O, and moves the atoms mostly perpendicular to c. O moves furthest.", "The forces are those of its calculated antiferromagnetic order at 0 K.", "The remaining notes are on the crystal's structure and ground state.", "The magnetic order is undecided, since the lowest states are too close to rank with confidence.", "The crystal has moments on Cu, which has no U, and in our tests on such compounds the gap in r²SCAN+U was typically a third of HSE06's."]}, "run_times": {"this_property": ["r²SCAN+U single point, 115 runs (spin-polarised): from 77 s (64 atoms, 32 k-points) to 10 min (128 atoms, 16 k-points) on 16 vCPUs, summing to 9.7 h.", "PBEsol+U single point, 3 runs (64 atoms, spin-polarised): from 21 s (18 k-points) to 62 s (36 k-points) on 16 vCPUs, summing to 1.7 min.", "PBEsol+U search for the lowest filling of the orbitals (64 atoms, 4 k-points, spin-polarised, light settings): 1.7 min on 4 vCPUs (Intel Xeon).", "PBEsol+U relaxation (64 atoms, 18 k-points, spin-polarised, 7 steps): 42 s on 16 vCPUs (AMD EPYC).", "PBEsol+U single point with band energies, 2 runs (64 atoms, 36 k-points, spin-polarised): 50 s (bands at 16 k-points) and 68 s (bands at 6 k-points) on 16 vCPUs.", "PBEsol+U DFPT permittivity and Born charges with their ground state (64 atoms, 3×3×3 k-mesh, further k-points of its own for the field's response, spin-polarised): 6.8 min on 16 vCPUs (Intel Xeon).", "phonopy, phonon spectrum and thermal properties from given force constants (64 atoms): 26 s on 4 vCPUs (Intel Xeon).", "phonopy, phonon density of states from given force constants (64 atoms): 4 s on 4 vCPUs (Intel Xeon).", "phonopy, phonon dispersion from given force constants (64 atoms): 5 s on 4 vCPUs (Intel Xeon).", "Together these used 158 vCPU-hours."]}}